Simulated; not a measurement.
{"formula": "Mg7Si4O14(OH)2", "space_group": "C2", "property": "formation and cohesive energy", "units": {"formation energy": "eV per atom", "cohesive energy": "eV per atom"}, "notes": ["These energies are for 0 K, without zero-point motion, and without spin–orbit coupling unless their method names it.", "Real hydrous wadsleyite has its Mg vacancies mostly on one site, at random, with H on the O beside them. This is an ordered model of it.", "A method without structure_from relaxed the crystal itself. Its time sums all of its runs on this crystal, with any search of magnetic orders. A method with structure_from starts from that ground state, whose runs its time leaves out, and so does one with relaxed_again_from, which then relaxes the crystal by its own method. Runs on elements and free atoms, which many crystals share, are mostly left out too. Machines differ, so like runs' times can differ severalfold. K-points are counted before symmetry."], "calculated": {"the local density approximation": [{"method": "LDA", "program": "our DFT code", "notes": ["Its PAW files were made for PBE, and in tests two programs' LDA formation energies typically differed by 0.01 eV per atom, and by 0.02 in oxides."], "values": {"formation energy": -2.954}, "vCPU_hours": 0.28, "longest_run": "Our DFT code, LDA single point with band energies (29 atoms, 36 k-points, bands at 21 k-points): 21 s on 4 vCPUs (Intel Xeon)"}], "GGAs": [{"method": "BLYP", "program": "our DFT code", "values": {"formation energy": -2.695}, "vCPU_hours": 0.42, "longest_run": "Our DFT code, BLYP single point (29 atoms, 36 k-points, spin-polarised): 33 s on 4 vCPUs (Intel Xeon)"}, {"method": "PBE", "program": "our DFT code", "values": {"formation energy": -2.579}, "vCPU_hours": 0.36, "longest_run": "Our DFT code, PBE single point (29 atoms, 36 k-points, spin-polarised): 31 s on 4 vCPUs (Intel Xeon)"}, {"method": "PBEsol", "program": "our DFT code", "values": {"formation energy": -2.673}, "vCPU_hours": 0.34, "longest_run": "Our DFT code, PBEsol single point (29 atoms, 36 k-points, spin-polarised): 34 s on 4 vCPUs (Intel Xeon)"}, {"method": "revPBE", "program": "our DFT code", "values": {"formation energy": -2.423}, "vCPU_hours": 0.33, "longest_run": "Our DFT code, revPBE single point with band energies (29 atoms, 36 k-points, bands at 23 k-points): 27 s on 4 vCPUs (Intel Xeon)"}, {"method": "RPBE", "program": "our DFT code", "values": {"formation energy": -2.407}, "vCPU_hours": 0.31, "longest_run": "Our DFT code, RPBE single point with band energies (29 atoms, 36 k-points, bands at 23 k-points): 26 s on 4 vCPUs (Intel Xeon)"}], "GGAs with dispersion forces": [{"method": "BEEF-vdW", "program": "VASP 6.6.1", "values": {"formation energy": -2.615}}, {"method": "optB86b-vdW", "program": "VASP 6.6.1", "values": {"formation energy": -2.761}}, {"method": "optB88-vdW", "program": "VASP 6.6.1", "values": {"formation energy": -2.84}}, {"method": "PBE+D3", "program": "our DFT code", "values": {"formation energy": -2.676}, "vCPU_hours": 0.32, "longest_run": "Our DFT code, PBE+D3 single point with band energies (29 atoms, 36 k-points, bands at 65 k-points): 26 s on 16 vCPUs (Intel Xeon)"}, {"method": "rev-vdW-DF2", "program": "VASP 6.6.1", "values": {"formation energy": -2.75}}, {"method": "revPBE+D3", "program": "our DFT code", "values": {"formation energy": -2.615}, "vCPU_hours": 0.35, "longest_run": "Our DFT code, revPBE+D3 single point (29 atoms, 36 k-points, spin-polarised): 32 s on 4 vCPUs (Intel Xeon)"}, {"method": "rVV10", "program": "VASP 6.6.1", "values": {"formation energy": -2.762}}, {"method": "vdW-DF-cx", "program": "VASP 6.6.1", "values": {"formation energy": -2.709}}, {"method": "vdW-DF2", "program": "VASP 6.6.1", "values": {"formation energy": -2.849}}, {"method": "vdW-DF3-opt2", "program": "VASP 6.6.1", "values": {"formation energy": -2.784}}], "meta-GGAs": [{"method": "LAK", "program": "VASP 6.6.1", "values": {"formation energy": -2.842}}, {"method": "MS2", "program": "VASP 6.6.1", "values": {"formation energy": -2.67}}, {"method": "revTPSS", "program": "VASP 6.6.1", "notes": ["In our tests this functional took one or more elements, which it isn't run on, to energies that seem too low by over 0.1 eV per atom. A compound could do the same."], "values": {"formation energy": -2.644}}, {"method": "r²SCAN", "program": "our DFT code", "values": {"formation energy": -2.84, "cohesive energy": 5.63}, "vCPU_hours": 0.51, "longest_run": "Our DFT code, r²SCAN single point (29 atoms, 168 k-points): 24 s on 16 vCPUs (Intel Xeon)"}, {"method": "r²SCAN", "program": "VASP 6.6.1", "values": {"formation energy": -2.851, "cohesive energy": 5.62}}, {"method": "r²SCAN+D3", "program": "our DFT code", "values": {"formation energy": -2.889}, "vCPU_hours": 0.53, "longest_run": "Our DFT code, r²SCAN+D3 single point (29 atoms, 168 k-points): 37 s on 16 vCPUs (Intel Xeon)"}, {"method": "r²SCAN+D4", "program": "our DFT code", "values": {"formation energy": -2.887}, "vCPU_hours": 0.48, "longest_run": "Our DFT code, r²SCAN+D4 single point (29 atoms, 168 k-points): 25 s on 16 vCPUs (AMD EPYC)"}, {"method": "r²SCAN+rVV10", "program": "our DFT code", "values": {"formation energy": -2.892, "cohesive energy": 5.73}, "vCPU_hours": 0.56, "longest_run": "Our DFT code, r²SCAN+rVV10 single point (29 atoms, 168 k-points): 33 s on 16 vCPUs (Intel Xeon)"}, {"method": "SCAN", "program": "VASP 6.6.1", "values": {"formation energy": -2.879}}], "hybrid functionals": [{"method": "B3LYP", "program": "our DFT code", "values": {"formation energy": -2.841}, "vCPU_hours": 0.94, "longest_run": "Our DFT code, B3LYP relaxation (29 atoms, 12 k-points, 5 steps): 44 s on 16 vCPUs (AMD EPYC)"}, {"method": "HSE06", "program": "our DFT code", "values": {"formation energy": -2.701}, "vCPU_hours": 0.82, "longest_run": "Our DFT code, HSE06 relaxation (29 atoms, 12 k-points, 4 steps): 40 s on 16 vCPUs (AMD EPYC)"}, {"method": "HSE06+D3", "program": "our DFT code", "values": {"formation energy": -2.795}, "vCPU_hours": 1.0, "longest_run": "Our DFT code, HSE06+D3 relaxation (29 atoms, 12 k-points, 6 steps): 54 s on 16 vCPUs (AMD EPYC)"}, {"method": "HSEsol", "program": "our DFT code", "values": {"formation energy": -2.791}, "vCPU_hours": 1.5, "longest_run": "Our DFT code, HSEsol relaxation (29 atoms, 12 k-points, 5 steps): 3.1 min on 16 vCPUs (Intel Xeon)"}, {"method": "PBE0", "program": "our DFT code", "values": {"formation energy": -2.712}, "vCPU_hours": 0.92, "longest_run": "Our DFT code, PBE0 relaxation (29 atoms, 12 k-points, 4 steps): 50 s on 16 vCPUs (AMD EPYC)"}, {"method": "r²SCAN0", "program": "our DFT code", "values": {"formation energy": -2.894}, "vCPU_hours": 1.3, "longest_run": "Our DFT code, r²SCAN0 single point with band energies (29 atoms, 24 k-points, bands at 1 k-point): 88 s on 16 vCPUs (Intel Xeon)"}, {"method": "r²SCANh", "program": "our DFT code", "values": {"formation energy": -2.863}, "vCPU_hours": 1.0, "longest_run": "Our DFT code, r²SCANh relaxation (29 atoms, 12 k-points, 5 steps): 54 s on 16 vCPUs (AMD EPYC)"}]}, "without_a_value": [{"methods": ["AM05 in VASP"], "why": "It ran, and gave no value of this that we count. Its report says: Elemental O couldn't be calculated in AM05, so there is no formation energy."}, {"methods": ["OFR2 in VASP"], "why": "Our set-up doesn't run it."}], "notes_on_the_results": {"notes": ["The starting structure is a guess, made by putting two H in place of one Mg in eight in wadsleyite from the Crystallography Open Database, with 29 atoms in the primitive cell."]}}